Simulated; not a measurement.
{"formula": "CaP3O9", "space_group": "C222_1", "property": "refractive index and optical absorption", "method": {"name": "r²SCAN by independent particles, moved to HSE06's gap, without excitons, local fields, phonons or spin–orbit coupling", "program": "dft", "known_error": "We have no test on magnets, and in our tests on 54 other crystals with direct gaps over 1.2 eV, it missed the refractive index measured below the gap by 3% on average."}, "notes": ["The onsets share the error of HSE06's gap. We have no test on such magnets, and in our tests on 44 magnetic insulators of 3d metals HSE06 missed the measured gap by 0.7 eV on average.", "Coordinates of k are in the reciprocal axes of the conventional cell.", "The remaining notes are on the crystal's structure and ground state.", "By the formula's charges, its anions' p bands have holes, which r²SCAN tends to spread too far. A real crystal would probably trap those, on single anions or between two, and so have a wider gap.", "r²SCAN can choose the wrong magnetic order, or give one to a crystal that really has none."], "caution": "Some of these results are doubtful; see the notes after them.", "values": {"refractive_index_at_long_wavelengths": 2.28, "electronic_permittivity": 5.73, "refractive_index_at_589_nm": 1.19, "refractive_index_at_589_nm_by_polarisation": {"along a": 1.81, "along b": 0.18, "along c": 1.58}, "birefringence_at_long_wavelengths": 1.673, "birefringence_at_589_nm": 1.63, "abbe_number": null, "onset_of_direct_absorption_at_1_per_μm_eV": 0.91, "onset_above_band_gap_eV": 0.02, "onset_of_direct_absorption_at_10_per_μm_eV": 1.02, "direct_absorption_at_589_nm_per_μm": 13, "efficiency_of_an_ideal_solar_cell_0.5_μm_thick_by_direct_absorption_percent": 28.8}, "structure": {"cell": {"a": 8.605, "b": 11.116, "c": 7.277}, "sites": [["Ca", "4a", 0.1097, 0, 0], ["P", "4a", 0.7557, 0, 0], ["P", "8c", 0.0089, 0.3319, 0.4539], ["O", "4b", 0, 0.3821, 0.25], ["O", "8c", 0.0069, 0.1998, 0.0354], ["O", "8c", 0.1382, 0.3919, 0.9548], ["O", "8c", 0.1538, 0.3849, 0.5375], ["O", "8c", 0.1544, 0.0215, 0.6712]], "relaxed_in": "r²SCAN", "starting_structure": "a calculated one from the Alexandria database"}, "ground_state": {"method": "r²SCAN", "program": "dft", "energy_above_hull_meV_per_atom": 89, "magnetic_order": "ferromagnetic", "kind_of_order_is_decided_in_this_method": false}, "notes_on_the_results": {"notes": ["Every transition is moved up by 0.49 eV, which makes the least direct gap 0.89 eV, as in HSE06. That is also its band gap.", "The transition across r²SCAN's least direct gap, at the zone-boundary point k = (0, 1, 0), is weak: its Kane energy 2|p|²/m is 0.12 eV, as a mean over polarisations (0.01 along a, 0.36 along b and 0.00 along c). Several states lie at each end, and the Kane energy is summed over those at one end. No transition at that point up to 3.0 eV higher has a mean Kane energy of 1 eV.", "Some polarisation reaches 1 per μm at 0.90 eV, and at 1.08 eV all of them do, a spread of 0.18 eV. By axis, it is first reached at 0.95 eV along a, 0.90 eV along b and 1.08 eV along c.", "Up to 8 eV, the mean ε₂, smoothed by 0.1 eV, has peaks of 14 at 1.1 eV, 0.63 at 2.7 eV, 0.17 at 4.4 eV and 0.12 at 6.4 eV.", "Light of 589 nm lies above the direct gap, so the index there is the real part of a complex one, which we haven't tested and which can change fast with the wavelength. The mean index rises by 0.0652 from 656 to 486 nm, for an Abbe number of 2.7, which doesn't count, since the crystal absorbs at or near those wavelengths.", "The mean indices, the absorption, its onsets and the efficiency are from n and k averaged over the three principal polarisations, whose permittivities are the eigenvalues of the complex tensor. The electronic permittivity is the mean of those eigenvalues in the static limit, and so needn't be the mean index squared. At 589 nm the three polarisations have indices of 0.18, 1.58 and 1.81, and coefficients 4πk/λ of 24, 0.63 and 15 per μm. Where the polarisations differ much, a real film or powder can be far from their mean, depending on its grains' size and orientation. For the first polarisation, ε₁ is negative, and a flat face would reflect 73% of the light, so the coefficient says how fast light dies away inside the crystal, and not how much of a beam is absorbed. Strong transitions at lower photon energies push at least one polarisation's ε₁ near or below zero there. Local fields and those transitions' lifetimes would move and weaken that resonance, so the values at this wavelength are only rough.", "Sunlight (AM1.5G) offers 52.1 mA/cm² above the band gap of 0.89 eV, of which a film 500 nm thick on a mirror, with no reflection at its front, absorbs 51.4. With only the radiative loss of a perfect absorber with that gap, a film's efficiency would be 28.8%. That is as uncertain as the absorption near the edge.", "The shift exceeds the gap that it corrects, so the strength of the absorption near the edge is uncertain. Where that absorption is strong, the index is uncertain too, even at long wavelengths. In a magnet one shift for all transitions is crude, and those within an ion's own shell, which colour many such crystals, are missing.", "The remaining notes are on the crystal's structure and ground state.", "The magnetic order is undecided, since the lowest states are too close to rank with confidence."]}, "run_times": {"this_property": ["HSE06 single point with band energies (26 atoms, 3×3×3 k-mesh, bands at 5 k-points, spin-polarised): 44 s on 16 vCPUs (AMD EPYC).", "r²SCAN single point with independent-particle optics (26 atoms, 128 k-points, 64-point k-mesh for the optics, 166 bands, k·p interpolation between the k-points, spin-polarised): 65 s on 16 vCPUs (AMD EPYC).", "r²SCAN single point with independent-particle optics (26 atoms, 128 k-points, 1 k-point for the optics, 40 empty bands, spin-polarised): 58 s on 16 vCPUs (AMD EPYC).", "Together these used 45 vCPU-minutes."]}}